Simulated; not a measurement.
{"formula": "V2AlC", "space_group": "P6_3/mmc", "property": "lattice thermal conductivity", "of": {"temperature_K": 300}, "method": {"name": "the phonons' Boltzmann equation with three-phonon, four-phonon and isotope scattering but none by electrons, and wave-like tunnelling between branches, on forces from r²SCAN", "program": "The DFT code, phono3py 4.13 and FourPhonon 1.3, with our own scripts for the force constants", "known_error": "In our test on six metals, against the lattice's part in published calculations that have the electrons' scattering, three came within 15% and three were about 2 to 4 times too high, and four carbides and nitrides that we checked for their high values were 4 to 9 times too high."}, "notes": ["The crystal is taken as perfectly ordered, and any mixing of its elements on one kind of site, as in a solid solution, would usually lower the conductivity, and greatly if their masses differ widely.", "The conductivity is a mean over directions, for the perfect lattice as it is at 0 K, whether or not that survives to this temperature.", "The force constants were fitted to the forces in 78 randomly displaced supercells, without the long-range forces of Born charges, which need a gap.", "In r²SCAN the crystal has no gap, or one of under 0.1 eV. Heat that electrons carry, which is most of a good metal's, is left out, and so is their scattering of phonons. In our test, InAs, InSb and black phosphorus, whose calculated gaps are under 0.1 eV, came within 13% of their measured conductivities. Cu, TiC and θ-TaN came within 15% of the lattice's part in published calculations that have that scattering, but W was 4 times as high. Al was about 2 to 3.5 times as high as published even without it.", "The strongest bonds set the cubic forces' share, which says little of a loosely held atom.", "The carriers' medians are weighted by the heat that each mode carries, and that of the free path needn't be the product of the other two. These medians follow whichever modes still carry the heat, so more scattering can raise them.", "The carriers' speed along a direction is only its part that way, and the figures that name no direction are of the mean.", "Branches are counted from the lowest at each wavevector.", "The phonons' mesh has 1,083 wavevectors, and a listed mode's share of the heat is that of all its equivalent wavevectors together. The modes nearest Γ also stand for the longer waves that the mesh misses, so their shares, and those of the lowest frequencies, depend on the mesh.", "The grains' walls are taken to scatter every phonon.", "The heat capacity and the diffusivity too are the vibrations' alone.", "The supercells' electrons are smeared by 0.2 eV, which weakens any anomaly that comes from the Fermi surface.", "Wavevectors q are in the reciprocal axes of the conventional cell."], "caution": "Some of these results are doubtful; see the notes after them.", "structure": {"cell": {"a": 2.885, "c": 13.117}, "sites": [["V", "4f", "1/3", "2/3", 0.5856], ["Al", "2c", "1/3", "2/3", 0.25], ["C", "2a", 0, 0, 0]], "relaxed_in": "r²SCAN", "starting_structure": "a calculated one from the Materials Project"}, "values": {"conductivity_W_per_m_K": 84, "conductivity_by_axis_W_per_m_K": {"a": 110, "b": 110, "c": 38}, "isotopically_pure_conductivity_W_per_m_K": 84, "conductivity_in_100_nm_grains_W_per_m_K": 43, "lattice_thermal_diffusivity_mm2_per_s": 32, "isochoric_heat_capacity_MJ_per_m3_K": 2.65, "heat_carriers": {"median_free_path_nm": 83, "median_speed_km_per_s": 3.3, "median_lifetime_ps": 23, "percent_of_heat_capacity_that_carries_half_the_heat": 9.3}, "heat_carriers_along_the_best_direction": {"median_speed_km_per_s": 2.5, "median_lifetime_ps": 24, "percent_of_heat_capacity_that_carries_half_the_heat": 5.3}, "heat_carriers_along_the_worst_direction": {"median_speed_km_per_s": 2.1, "median_lifetime_ps": 22, "percent_of_heat_capacity_that_carries_half_the_heat": 2.5}, "frequency_below_which_heat_is_carried_cm-1": {"50%": 212, "90%": 285}, "percent_of_heat_by_frequency_cm-1": {"0 to 50": 3, "50 to 100": 10, "100 to 150": 10, "150 to 200": 19, "200 to 250": 33, "250 to 300": 18, "300 to 350": 6, "over 350": 1}, "percent_of_heat_by_branch": {"1": 9, "2": 9, "3": 16, "4": 10, "5": 12, "6": 10, "7 to 24": 35}, "modes_that_carry_the_most_heat": [{"branch": 3, "at": "q = (1/19, 0, 0)", "equivalent_wavevectors": 6, "frequency_cm-1": 59, "speed_km_per_s": 8.3, "lifetime_ps": 72, "percent_of_heat": 2.2}, {"branch": 1, "at": "q = (1/19, 0, 1/3)", "equivalent_wavevectors": 12, "frequency_cm-1": 56, "speed_km_per_s": 5.0, "lifetime_ps": 55, "percent_of_heat": 1.3}, {"branch": 5, "at": "q = (2/19, 1/19, 1/3)", "equivalent_wavevectors": 24, "frequency_cm-1": 162, "speed_km_per_s": 6.4, "lifetime_ps": 22, "percent_of_heat": 1.2}, {"branch": 1, "at": "q = (1/19, 0, 0)", "equivalent_wavevectors": 6, "frequency_cm-1": 38, "speed_km_per_s": 5.2, "lifetime_ps": 94, "percent_of_heat": 1.2}, {"branch": 3, "at": "q = (1/19, 0, 1/3)", "equivalent_wavevectors": 12, "frequency_cm-1": 93, "speed_km_per_s": 7.0, "lifetime_ps": 23, "percent_of_heat": 1.1}, {"branch": 2, "at": "q = (1/19, 0, 1/3)", "equivalent_wavevectors": 12, "frequency_cm-1": 60, "speed_km_per_s": 5.2, "lifetime_ps": 36, "percent_of_heat": 1.0}, {"branch": 2, "at": "q = (1/19, 0, 0)", "equivalent_wavevectors": 6, "frequency_cm-1": 39, "speed_km_per_s": 5.6, "lifetime_ps": 65, "percent_of_heat": 0.9}, {"branch": 7, "at": "q = (3/19, 1/19, 1/3)", "equivalent_wavevectors": 24, "frequency_cm-1": 204, "speed_km_per_s": 4.5, "lifetime_ps": 31, "percent_of_heat": 0.9}], "heat_capacity_weighted_anharmonic_linewidth_percent_of_frequency": 0.25, "cubic_forces_at_classical_thermal_displacements_percent_of_harmonic": 12, "four_phonon_percent_of_heat_carrying_phonons_scattering": 14, "tunnelling_percent_of_conductivity": 0}, "measured": ["Measured: thermal conductivity 48 W/(m K) (298 K).", "Measured: thermal conductivity 19 W/(m K) (298 K, lattice part, Wiedemann-Franz electronic part subtracted)."], "ground_state": {"method": "r²SCAN", "program": "dft", "energy_above_hull_meV_per_atom": 0, "magnetic_order": "none"}, "notes_on_the_results": {"notes": ["Its phonons live so long that scattering by electrons, which is left out, may well dominate. So the conductivity may be several times too high, and fall too fast with temperature.", "The conductivity would be 26% higher without four-phonon scattering, and 16% lower in the relaxation-time approximation.", "Our own correction for the longest sound waves, which phono3py's mesh samples poorly, gives 4% of the conductivity.", "A separate calculation of its harmonic spectrum, by frozen waves, found no imaginary mode at its own wavevectors."]}, "run_times": {"this_property": ["Drawing of randomly displaced supercells: 1 s on 4 vCPUs (AMD EPYC).", "r²SCAN single point, 82 runs: from 7 s (24 atoms, 50 k-points) to 79 s (40 atoms, 105 k-points) on 16 vCPUs, summing to 24 min.", "phono3py and FourPhonon, phonon Boltzmann transport with three-phonon scattering and randomly sampled four-phonon processes, after a fit of force constants to given forces (8 atoms, 1,083 three-phonon q-points): 89 s on 16 vCPUs (Intel Xeon).", "Together these used 6.9 vCPU-hours."]}}